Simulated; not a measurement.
{"formula": "NaTlUF6", "space_group": "P-31c", "property": "refractive index and optical absorption", "method": {"name": "r²SCAN+U by independent particles, moved to HSE06's gap, without excitons, local fields, phonons or spin–orbit coupling", "program": "dft", "known_error": "We have no test on magnets, and in our tests on 54 other crystals with direct gaps over 1.2 eV, it missed the refractive index measured below the gap by 3% on average."}, "notes": ["In a magnet one shift for all transitions is crude, and those within an ion's own shell, which colour many such crystals, are missing. With Tl and uranium, spin–orbit coupling could lower the edge by anything from almost nothing to about 1.2 eV, and no value from this spectrum is corrected for that. If p, d or f levels of Tl and uranium form a band edge, spin–orbit coupling mixes them, which can brighten a weak or forbidden transition, though not one that parity forbids, and can shrink the spread between polarisations. r²SCAN+U misplaces the f levels of uranium, so the transitions from or to them are unreliable.", "Spin–orbit coupling, which is left out, splits a partly filled f shell, and may change the gap and this spectrum markedly.", "The onsets share the error of HSE06's gap. We have no test on such magnets, and in our tests on four magnetic dioxides of actinides HSE06 missed the measured gap by 0.3 eV on average.", "The remaining notes are on the crystal's structure and ground state.", "The ground state's moments on uranium are the spins alone, without the orbital moments that spin–orbit coupling brings. The real moments on uranium, and their order, may be quite different, or they may vanish.", "In our tests on UO₂, CeO₂ and CeF₃, the gap in r²SCAN+U was about 1 to 3 eV too narrow (against the measured gaps in Chen and Kaltsoyannis, J. Phys. Chem. C 126, 11426, 2022; Lukens et al., Chemical Science, 2023; and Itoh et al., Journal of Luminescence, 2009).", "With spin–orbit coupling a gap in r²SCAN+U is usually too narrow, so it needn't be nearer the real one than the gap without.", "r²SCAN+U can choose the wrong magnetic order, or give one to a crystal that really has none."], "caution": "The crystal's structure or ground state is in some doubt; see the notes after the results.", "structure": {"cell": {"a": 6.056, "c": 11.445}, "sites": [["Na", "2c", "1/3", "2/3", 0.25], ["Tl", "2b", 0, 0, 0], ["U", "2d", "2/3", "1/3", 0.25], ["F", "12i", 0.0154, 0.3814, 0.6456]], "relaxed_in": "r²SCAN+U (U = 1 eV on uranium)", "starting_structure": "a calculated one from the Alexandria database"}, "values": {"refractive_index_at_long_wavelengths": 1.52, "electronic_permittivity": 2.3, "refractive_index_at_589_nm": 1.53, "refractive_index_at_589_nm_by_polarisation": {"across c": 1.54, "along c": 1.52}, "birefringence_at_long_wavelengths": 0.014, "birefringence_at_589_nm": 0.015, "abbe_number": 49, "onset_of_direct_absorption_at_1_per_μm_eV": 5.54, "onset_above_band_gap_eV": 2.0, "onset_of_direct_absorption_at_10_per_μm_eV": 6.79, "direct_absorption_at_589_nm_per_μm": 0, "efficiency_of_an_ideal_solar_cell_0.5_μm_thick_by_direct_absorption_percent": 0.1}, "ground_state": {"method": "r²SCAN+U", "program": "dft", "energy_above_hull_meV_per_atom": 99, "magnetic_order": "ferromagnetic", "kind_of_order_is_decided_in_this_method": false}, "notes_on_the_results": {"notes": ["Every transition is moved up by 1.38 eV, which makes the least direct gap 3.54 eV, as in HSE06. That is also its band gap.", "The transition across r²SCAN+U's least direct gap, at Γ, is forbidden or nearly so: its Kane energy 2|p|²/m is under 0.01 eV. No transition at that point up to 3.0 eV higher has a mean Kane energy of 1 eV.", "Direct absorption that is under 1 per μm, but can still matter in a thick piece, begins at the least direct gap of 3.54 eV.", "Some polarisation reaches 1 per μm at 5.03 eV, and at 5.55 eV all of them do, a spread of 0.51 eV. By axis, it is first reached at 5.55 eV across c and 5.03 eV along c. In between, the strongest absorption falls back to 0.92 per μm, at 5.46 eV.", "Up to 11 eV, the mean ε₂, smoothed by 0.1 eV, has peaks of 0.94 at 6.9 eV, 2.7 at 8.1 eV, 2.8 at 8.9 eV and 2.6 at 10.3 eV.", "The remaining notes are on the crystal's structure and ground state.", "The magnetic order is undecided, since the lowest states are too close to rank with confidence."]}, "run_times": {"this_property": ["HSE06 single point with band energies (18 atoms, 32 k-points, bands at 3 k-points, spin-polarised): 2.9 min on 16 vCPUs (Intel Xeon).", "HSE06 single point with band energies (18 atoms, 32 k-points, bands at 3 k-points, spin-polarised): 9.8 min on 32 vCPUs (Intel Xeon).", "PBEsol+U single point, 2 runs (18 atoms, 12 k-points, spin-polarised): 23 to 35 s each on 4 vCPUs (Intel Xeon).", "PBEsol+U search for the lowest filling of the orbitals (18 atoms, 12 k-points, spin-polarised, light settings): 7.9 min on 4 vCPUs (Intel Xeon).", "r²SCAN+U single point with independent-particle optics, 2 runs (18 atoms, 144 k-points, spin-polarised): 59 s (1 k-point for the optics, 54 empty bands) and 4.5 min (94 empty bands, k·p interpolation between the k-points) on 16 vCPUs.", "Together these used 8.0 vCPU-hours."]}}